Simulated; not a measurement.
{"series": "Responses to fields and strains: ZrO2 with 1 X on cation sites and 2 Ta on cation sites, in a cell of 32 formula units, stress-free", "what_changes": "the element X", "about": "These values are gathered from the members' own records, and the series may have further members that aren't given here. A pair of members is compared in the methods that have both. The methods disagree on it if two put it in opposite orders, each by more than any stated margin, and it's otherwise too close to tell if one is within that margin. Signs are counted likewise. A percentage is null where the mean size is within the margin. Agreement between methods doesn't show that they're right.", "quantities": [{"quantity": "the polar phase's mean static permittivity", "methods_and_checks": ["DFT, for one domain at 0 K, from structures that the learned potential PET-MAD proposed. Each functional has its own relaxations. Against measurements, the static permittivity of stress-free cells in r²SCAN+rVV10 had errors of −31 to +145% (8 values) in HfO2 and its alloys and −11 to +27% (6 values) in ZrO2 and its alloys."], "members": [{"member": "Mg", "r²SCAN+rVV10": 25.3, "r²SCAN": 26.2, "PBEsol": 26.6, "LDA": 24.8, "HSE06": 25.1}, {"member": "Ca", "r²SCAN+rVV10": 25.3, "r²SCAN": 26.2, "PBEsol": 26.6, "LDA": 24.7, "HSE06": 25.2}, {"member": "Sr", "r²SCAN+rVV10": 25.7, "r²SCAN": 26.7, "PBEsol": 27.0, "LDA": 25.0, "HSE06": 25.7}, {"member": "Ba", "r²SCAN+rVV10": 26.5, "r²SCAN": 27.7, "PBEsol": 27.9, "LDA": 25.8, "HSE06": 26.7}], "agreement": {"margin": 0.3, "all methods": {"on_each_member's_sign": {"agree": 4, "disagree": 0}, "on_each_pair's_order": {"agree": 3, "disagree": 0, "too_close_to_tell": 3}}, "r²SCAN against r²SCAN+rVV10": {"on_each_member's_sign": {"agree": 4, "disagree": 0}, "on_each_pair's_order": {"agree": 5, "disagree": 0, "too_close_to_tell": 1}, "mean_difference": 1.0, "mean_absolute_difference_as_percent_of_the_mean_size": 3.9, "mean_absolute_difference_in_changes_between_members_as_percent_of_their_mean_size": 25.0}, "PBEsol against r²SCAN+rVV10": {"on_each_member's_sign": {"agree": 4, "disagree": 0}, "on_each_pair's_order": {"agree": 5, "disagree": 0, "too_close_to_tell": 1}, "mean_difference": 1.33, "mean_absolute_difference_as_percent_of_the_mean_size": 5.2, "mean_absolute_difference_in_changes_between_members_as_percent_of_their_mean_size": 7.5}, "LDA against r²SCAN+rVV10": {"on_each_member's_sign": {"agree": 4, "disagree": 0}, "on_each_pair's_order": {"agree": 3, "disagree": 0, "too_close_to_tell": 3}, "mean_difference": -0.625, "mean_absolute_difference_as_percent_of_the_mean_size": 2.4, "mean_absolute_difference_in_changes_between_members_as_percent_of_their_mean_size": 17.5}, "HSE06 against r²SCAN+rVV10": {"on_each_member's_sign": {"agree": 4, "disagree": 0}, "on_each_pair's_order": {"agree": 5, "disagree": 0, "too_close_to_tell": 1}, "mean_difference": -0.025, "mean_absolute_difference_as_percent_of_the_mean_size": 0.5, "mean_absolute_difference_in_changes_between_members_as_percent_of_their_mean_size": 32.5}}}, {"quantity": "the polar phase's e33, in C/m²", "methods_and_checks": ["DFT, for one domain at 0 K, from structures that the learned potential PET-MAD proposed. Each functional has its own relaxations. Signs are for an axis along the polarisation, as counted from the fluorite structure. This quantity wasn't checked against measurements in HfO2 or ZrO2."], "members": [{"member": "Mg", "r²SCAN+rVV10": -1.68, "r²SCAN": -1.53, "PBEsol": -1.57, "LDA": -1.78, "HSE06": -1.46}, {"member": "Ca", "r²SCAN+rVV10": -1.62, "r²SCAN": -1.45, "PBEsol": -1.5, "LDA": -1.72, "HSE06": -1.38}, {"member": "Sr", "r²SCAN+rVV10": -1.67, "r²SCAN": -1.51, "PBEsol": -1.54, "LDA": -1.77, "HSE06": -1.44}, {"member": "Ba", "r²SCAN+rVV10": -1.76, "r²SCAN": -1.64, "PBEsol": -1.64, "LDA": -1.87, "HSE06": -1.57}], "agreement": {"margin": 0.015, "all methods": {"on_each_member's_sign": {"agree": 4, "disagree": 0}, "on_each_pair's_order": {"agree": 5, "disagree": 0, "too_close_to_tell": 1}}, "r²SCAN against r²SCAN+rVV10": {"on_each_member's_sign": {"agree": 4, "disagree": 0}, "on_each_pair's_order": {"agree": 5, "disagree": 0, "too_close_to_tell": 1}, "mean_difference": 0.15, "mean_absolute_difference_as_percent_of_the_mean_size": 8.9, "mean_absolute_difference_in_changes_between_members_as_percent_of_their_mean_size": 37.2}, "PBEsol against r²SCAN+rVV10": {"on_each_member's_sign": {"agree": 4, "disagree": 0}, "on_each_pair's_order": {"agree": 5, "disagree": 0, "too_close_to_tell": 1}, "mean_difference": 0.12, "mean_absolute_difference_as_percent_of_the_mean_size": 7.1, "mean_absolute_difference_in_changes_between_members_as_percent_of_their_mean_size": 14.0}, "LDA against r²SCAN+rVV10": {"on_each_member's_sign": {"agree": 4, "disagree": 0}, "on_each_pair's_order": {"agree": 5, "disagree": 0, "too_close_to_tell": 1}, "mean_difference": -0.103, "mean_absolute_difference_as_percent_of_the_mean_size": 6.1, "mean_absolute_difference_in_changes_between_members_as_percent_of_their_mean_size": 7.0}, "HSE06 against r²SCAN+rVV10": {"on_each_member's_sign": {"agree": 4, "disagree": 0}, "on_each_pair's_order": {"agree": 5, "disagree": 0, "too_close_to_tell": 1}, "mean_difference": 0.22, "mean_absolute_difference_as_percent_of_the_mean_size": 13.1, "mean_absolute_difference_in_changes_between_members_as_percent_of_their_mean_size": 37.2}}}, {"quantity": "the polar phase's d33 with its plane clamped, in pm/V", "methods_and_checks": ["DFT, for one domain at 0 K, from structures that the learned potential PET-MAD proposed. Each functional has its own relaxations. Signs are for an axis along the polarisation, as counted from the fluorite structure. This quantity wasn't checked against measurements in HfO2 or ZrO2."], "members": [{"member": "Mg", "r²SCAN+rVV10": -4.54, "r²SCAN": -4.09, "PBEsol": -4.36, "LDA": -4.82, "HSE06": -3.74}, {"member": "Ca", "r²SCAN+rVV10": -4.41, "r²SCAN": -3.91, "PBEsol": -4.22, "LDA": -4.72, "HSE06": -3.58}, {"member": "Sr", "r²SCAN+rVV10": -4.67, "r²SCAN": -4.17, "PBEsol": -4.43, "LDA": -4.97, "HSE06": -3.79}, {"member": "Ba", "r²SCAN+rVV10": -5.16, "r²SCAN": -4.72, "PBEsol": -4.92, "LDA": -5.51, "HSE06": -4.3}], "agreement": {"margin": 0.05, "all methods": {"on_each_member's_sign": {"agree": 4, "disagree": 0}, "on_each_pair's_order": {"agree": 5, "disagree": 0, "too_close_to_tell": 1}}, "r²SCAN against r²SCAN+rVV10": {"on_each_member's_sign": {"agree": 4, "disagree": 0}, "on_each_pair's_order": {"agree": 6, "disagree": 0}, "mean_difference": 0.473, "mean_absolute_difference_as_percent_of_the_mean_size": 10.1, "mean_absolute_difference_in_changes_between_members_as_percent_of_their_mean_size": 9.7}, "PBEsol against r²SCAN+rVV10": {"on_each_member's_sign": {"agree": 4, "disagree": 0}, "on_each_pair's_order": {"agree": 6, "disagree": 0}, "mean_difference": 0.213, "mean_absolute_difference_as_percent_of_the_mean_size": 4.5, "mean_absolute_difference_in_changes_between_members_as_percent_of_their_mean_size": 9.7}, "LDA against r²SCAN+rVV10": {"on_each_member's_sign": {"agree": 4, "disagree": 0}, "on_each_pair's_order": {"agree": 6, "disagree": 0}, "mean_difference": -0.31, "mean_absolute_difference_as_percent_of_the_mean_size": 6.6, "mean_absolute_difference_in_changes_between_members_as_percent_of_their_mean_size": 9.2}, "HSE06 against r²SCAN+rVV10": {"on_each_member's_sign": {"agree": 4, "disagree": 0}, "on_each_pair's_order": {"agree": 5, "disagree": 0, "too_close_to_tell": 1}, "mean_difference": 0.843, "mean_absolute_difference_as_percent_of_the_mean_size": 17.9, "mean_absolute_difference_in_changes_between_members_as_percent_of_their_mean_size": 11.3}}}, {"quantity": "the tetragonal phase's mean static permittivity", "methods_and_checks": ["DFT, for one domain at 0 K, from structures that the learned potential PET-MAD proposed. Each functional has its own relaxations. Against measurements, the static permittivity of stress-free cells in r²SCAN+rVV10 had errors of −31 to +145% (8 values) in HfO2 and its alloys and −11 to +27% (6 values) in ZrO2 and its alloys."], "members": [{"member": "Mg", "r²SCAN+rVV10": 62.3, "r²SCAN": 77.7, "PBEsol": 66.0, "LDA": 48.2, "HSE06": 67.4}, {"member": "Ca", "r²SCAN+rVV10": 50.4, "r²SCAN": 55.8, "PBEsol": 52.6, "LDA": 40.9, "HSE06": 46.1}, {"member": "Sr", "note": "In r²SCAN and HSE06 the tetragonal cell has distorted with the cell's own period, and only 66 to 76% of the Hf and Zr that could have eight bonds keep them. That can halve its permittivity. The other methods are in a less distorted form.", "r²SCAN+rVV10": 48.4, "r²SCAN": 48.1, "PBEsol": 51.3, "LDA": 41.7, "HSE06": 41.6}, {"member": "Ba", "note": "In r²SCAN, PBEsol and HSE06 the tetragonal cell has distorted with the cell's own period, and only 31 to 69% of the Hf and Zr that could have eight bonds keep them. That can halve its permittivity. The other methods are in a less distorted form.", "r²SCAN+rVV10": 48.8, "r²SCAN": 52.0, "PBEsol": 43.9, "LDA": 44.1, "HSE06": 38.0}], "agreement": {"margin": 0.5, "all methods": {"on_each_member's_sign": {"agree": 4, "disagree": 0}, "on_each_pair's_order": {"agree": 3, "disagree": 3}}, "r²SCAN against r²SCAN+rVV10": {"on_each_member's_sign": {"agree": 4, "disagree": 0}, "on_each_pair's_order": {"agree": 5, "disagree": 0, "too_close_to_tell": 1}, "mean_difference": 5.93, "mean_absolute_difference_as_percent_of_the_mean_size": 11.6, "mean_absolute_difference_in_changes_between_members_as_percent_of_their_mean_size": 113.9}, "PBEsol against r²SCAN+rVV10": {"on_each_member's_sign": {"agree": 4, "disagree": 0}, "on_each_pair's_order": {"agree": 5, "disagree": 0, "too_close_to_tell": 1}, "mean_difference": 0.975, "mean_absolute_difference_as_percent_of_the_mean_size": 6.5, "mean_absolute_difference_in_changes_between_members_as_percent_of_their_mean_size": 61.2}, "LDA against r²SCAN+rVV10": {"on_each_member's_sign": {"agree": 4, "disagree": 0}, "on_each_pair's_order": {"agree": 3, "disagree": 2, "too_close_to_tell": 1}, "mean_difference": -8.75, "mean_absolute_difference_as_percent_of_the_mean_size": 16.7, "mean_absolute_difference_in_changes_between_members_as_percent_of_their_mean_size": 71.6}, "HSE06 against r²SCAN+rVV10": {"on_each_member's_sign": {"agree": 4, "disagree": 0}, "on_each_pair's_order": {"agree": 5, "disagree": 0, "too_close_to_tell": 1}, "mean_difference": -4.2, "mean_absolute_difference_as_percent_of_the_mean_size": 12.9, "mean_absolute_difference_in_changes_between_members_as_percent_of_their_mean_size": 115.9}}}, {"quantity": "the monoclinic phase's mean static permittivity", "methods_and_checks": ["DFT, for one domain at 0 K, from structures that the learned potential PET-MAD proposed. Each functional has its own relaxations. Against measurements, the static permittivity of stress-free cells in r²SCAN+rVV10 had errors of −31 to +145% (8 values) in HfO2 and its alloys and −11 to +27% (6 values) in ZrO2 and its alloys."], "members": [{"member": "Mg", "r²SCAN+rVV10": 20.2, "r²SCAN": 20.5, "PBEsol": 21.0, "LDA": 19.8, "HSE06": 19.7}, {"member": "Ca", "r²SCAN+rVV10": 20.2, "r²SCAN": 20.5, "PBEsol": 21.0, "LDA": 19.8, "HSE06": 19.7}, {"member": "Sr", "r²SCAN+rVV10": 20.5, "r²SCAN": 20.9, "PBEsol": 21.3, "LDA": 20.1, "HSE06": 20.0}, {"member": "Ba", "r²SCAN+rVV10": 21.0, "r²SCAN": 21.6, "PBEsol": 21.9, "LDA": 20.6, "HSE06": 20.9}], "agreement": {"margin": 0.2, "all methods": {"on_each_member's_sign": {"agree": 4, "disagree": 0}, "on_each_pair's_order": {"agree": 5, "disagree": 0, "too_close_to_tell": 1}}, "r²SCAN against r²SCAN+rVV10": {"on_each_member's_sign": {"agree": 4, "disagree": 0}, "on_each_pair's_order": {"agree": 5, "disagree": 0, "too_close_to_tell": 1}, "mean_difference": 0.4, "mean_absolute_difference_as_percent_of_the_mean_size": 2.0, "mean_absolute_difference_in_changes_between_members_as_percent_of_their_mean_size": 37.0}, "PBEsol against r²SCAN+rVV10": {"on_each_member's_sign": {"agree": 4, "disagree": 0}, "on_each_pair's_order": {"agree": 5, "disagree": 0, "too_close_to_tell": 1}, "mean_difference": 0.825, "mean_absolute_difference_as_percent_of_the_mean_size": 4.0, "mean_absolute_difference_in_changes_between_members_as_percent_of_their_mean_size": 11.1}, "LDA against r²SCAN+rVV10": {"on_each_member's_sign": {"agree": 4, "disagree": 0}, "on_each_pair's_order": {"agree": 5, "disagree": 0, "too_close_to_tell": 1}, "mean_difference": -0.4, "mean_absolute_difference_as_percent_of_the_mean_size": 2.0, "mean_absolute_difference_in_changes_between_members_as_percent_of_their_mean_size": 0.0}, "HSE06 against r²SCAN+rVV10": {"on_each_member's_sign": {"agree": 4, "disagree": 0}, "on_each_pair's_order": {"agree": 5, "disagree": 0, "too_close_to_tell": 1}, "mean_difference": -0.4, "mean_absolute_difference_as_percent_of_the_mean_size": 2.0, "mean_absolute_difference_in_changes_between_members_as_percent_of_their_mean_size": 44.4}}}]}